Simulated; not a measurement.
{"formula": "GaAs", "space_group": "Pa-3", "property": "a calculation that gave no result", "of": {"calculation": "the study of a defect", "settings": {"put": "vacancy", "on": "Ga", "light": true}}, "method": {"name": "the study of a defect, for the crystal as relaxed in r²SCAN", "program": "dft"}, "caution": "The crystal's structure or ground state is in some doubt; see the notes after the results.", "structure": {"cell": {"a": 6.961}, "sites": [["Ga", "8c", 0.1573, 0.1573, 0.1573], ["As", "8c", 0.3574, 0.3574, 0.3574]], "relaxed_in": "r²SCAN", "starting_structure": "a calculated one from the Open Quantum Materials Database"}, "ground_state": {"method": "r²SCAN", "program": "dft", "energy_above_hull_meV_per_atom": 164, "magnetic_order": "none"}, "notes_on_the_results": {"notes": ["The crystal has no gap in HSE06, so its defects have no levels.", "The remaining notes are on the crystal's structure and ground state.", "The crystal lies 164 meV per atom above another structure of this formula, a measured one (COD 9008845) in space group F-43m.", "The ground state's bands, in r²SCAN, touch or overlap only slightly, and that functional can close a real gap."]}, "run_times": {"this_calculation": ["r²SCAN single point (16 atoms, 32 k-points): 11 s on 4 vCPUs (AMD EPYC).", "HSE06 single point with band energies (16 atoms, 54 k-points, bands at 1 k-point): 70 s on 16 vCPUs (AMD EPYC).", "Together these used 19 vCPU-minutes."]}}